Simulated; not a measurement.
{"formula": "Zr4Ni", "space_group": "C2/m", "property": "orbital make-up of the electronic states", "method": {"name": "r²SCAN, with Löwdin's projections of the states", "program": "our DFT code", "known_error": "In our tests on 61 crystals, our DFT code and VASP agreed within 0.05 eV on a centre and 1 point on a share nine times in ten, but another choice of orbitals often changes a share by 10 to 60% of itself, and typically moves a centre by 0.1 eV, or by 0.3 for an early metal's d and 0.7 for a metal's p."}, "notes": ["Our DFT code projects the states on free atoms' orbitals, made orthogonal by Löwdin's method, and our own script averages over energy, so counts and shares are approximate.", "A shell's centre is the mean energy of the middle 80% of its filled states, over all its element's atoms, and its marks are the means around their 10% and 90% points. Its count includes its share of the bonds, so a formally empty shell has one too.", "Energies are from the Fermi level, and states are counted down to −12 eV, or −17 for Zr 4d. A shell may have gaps between its marks, so its centre is a mean and needn't be a level. Weight in a distant band can pull a mark far out, and the centre too.", "Densities of states are of both spins, and are converged to about 5%, except beside narrow peaks and in dips. Those at the Fermi level are averaged over about 0.1 eV, so beside a steep edge they take in its tail.", "The rest of the states lies in shells that aren't named, such as most elements' outer s, or in no orbital, as between the atoms. Most metals' empty p shells aren't projected on, so their neighbours' counts and shares take in part of that weight."], "caution": "The crystal's structure or ground state is in some doubt; see the notes after the results.", "values": {"filled_shells": {"Zr 4d": {"electrons_per_atom": 3.1, "centre_eV": -1.61, "lower_mark_eV": -3.2, "upper_mark_eV": -0.3}, "Ni 3d": {"electrons_per_atom": 8.8, "centre_eV": -2.23, "lower_mark_eV": -3.0, "upper_mark_eV": -1.0}}, "states_at_the_fermi_level_per_eV_per_atom": 1.04, "mean_states_per_eV_per_atom_in_ranges_from_the_fermi_level": {"−1.5 to 0 eV": 1.13, "−0.3 to 0 eV": 1.3, "0 to 0.3 eV": 1.13, "0 to 1.5 eV": 1.14}, "shares_at_the_fermi_level_percent": {"Zr 4d": 76, "Ni 3d": 12, "the rest": 12}, "states_at_the_fermi_level_per_eV_per_atom_of_its_element": {"Zr 4d": 0.98, "Ni 3d": 0.63}}, "structure": {"cell": {"a": 10.928, "b": 3.245, "c": 7.683, "beta": 131.46}, "sites": [["Zr", "4i", 0.2389, 0, 0.818], ["Zr", "4i", 0.4232, 0, 0.6349], ["Ni", "2a", 0, 0, 0]], "relaxed_in": "r²SCAN", "starting_structure": "a calculated one from the Alexandria database"}, "ground_state": {"method": "r²SCAN", "program": "our DFT code", "energy_above_hull_meV_per_atom": 93, "magnetic_order": "antiferromagnetic"}, "notes_on_the_results": {"notes": ["Within 1.5 eV of the Fermi level the density of states, per eV and atom and averaged over about 0.1 eV, is highest (1.51) at the upper end of that range. Within 1.5 eV of the Fermi level it is lowest (0.87) at +0.60 eV.", "The remaining notes are on the crystal's structure and ground state.", "The crystal's relaxation began in space group I4/m with 5 atoms in the primitive cell, and didn't keep that symmetry.", "Another structure of this formula, one built by analogy with a form of Zr₄Pd, in space group I4/mmm, lies 29 meV per atom below the crystal.", "DFT often gives a metal weak moments that the real one lacks, so this one's may not be real.", "Against the structure on which the magnetic orders were first compared, the lowest one's relaxation strains the crystal by up to 4.5% and shifts atoms by up to 0.12 Å."]}, "run_times": {"this_property": ["Our DFT code, r²SCAN single point with density of states (10 atoms, 363 k-points, 2,646-point k-mesh for the density of states, spin-polarised): 1.9 min on 16 vCPUs (Intel Xeon)."]}}